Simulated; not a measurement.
{"formula": "AgAlS2", "space_group": "I-42d", "property": "the gap and the moments in a hybrid functional", "method": {"name": "a hybrid functional, starting from the crystal as relaxed in r²SCAN", "program": "dft", "settings": {"hybrid": "B3LYP"}, "run_in": "B3LYP", "as_run": ["The DFT code calculated the crystal as relaxed in r²SCAN, with no atom moved, in B3LYP, which has 20% exact exchange at every range, with parameters fitted to molecules."], "in_general": "Bands and any moments are made self-consistent in the hybrid from the ground state's magnetic order, with atoms held and without spin–orbit coupling. The less a crystal screens, the more exact exchange it needs. In our tests against 125 nonmagnetic solids' measured gaps, HSE06 was mostly nearer where PBE0 gave under 5 eV, which averaged 0.5 too wide. PBE0 was nearer above. Beyond 6.5 eV both fell short. The DFT code gives the levels and the moments, and our own scripts find the band edges among them."}, "notes": ["The DFT code calculated the crystal as relaxed in r²SCAN, with no atom moved, in B3LYP, which has 20% exact exchange at every range, with parameters fitted to molecules."], "structure": {"cell": {"a": 5.732, "c": 10.34}, "sites": [["Ag", "4a", 0, 0, 0], ["Al", "4b", 0, 0, 0.5], ["S", "8d", 0.2953, 0.25, 0.125]], "relaxed_in": "r²SCAN", "starting_structure": "a measured one from the Crystallography Open Database"}, "values": {"band_gap_by_B3LYP_in_eV": 3.52}, "notes_on_the_results": {"notes": ["Band gap (B3LYP): 3.52 eV, direct, at Γ. The valence bands are as high at a point near k = (0.57, 0, 0), to within 0.01 eV. r²SCAN's own gap is 2.50 eV, and its least direct gap is 2.52 eV. Here k is in the reciprocal axes of the conventional cell."]}, "run_times": {"this_calculation": ["B3LYP single point with band energies (8 atoms, 75 k-points, bands at 5 k-points): 22 s on 16 vCPUs (AMD EPYC)."]}}